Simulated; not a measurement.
{"formula": "PaC2", "space_group": "I4/mmm", "property": "surface energy and work function", "of": {"face": "(1 0 1)", "terminations": ["Pa, with C at 1.21 Å beneath it as cut", "C, with C at 0.70 Å beneath it as cut"]}, "method": {"name": "r²SCAN on a slab", "program": "dft", "known_error": "In our r²SCAN tests, work functions were 0.2 eV too low on average and up to 0.7 (37 faces of 16 crystals), and five elements' mean surface energies within 21% of measurement; compounds' are untested."}, "notes": ["The slab has no spin, so any moment that Pa would take up at the face is left out.", "The surface stress is rough: in our test on one face of a metal, it went from 0.8 to 1.9 N/m with the mesh and the thickness.", "The cut breaks 38.9 Pa–C (2.37 to 2.65 Å) and 7.8 Pa–Pa (3.62 Å) bonds per nm², for the two new faces together.", "The slab's two sides differ, so its energy and stress are their means, and any pair of numbers is in the order of the terminations.", "The slab is bare and stoichiometric. A learned potential (PET-OMat) chose its cut and starting positions, from which r²SCAN relaxed it, with its middle held. A reconstruction may have been missed, and no other thickness was tried.", "The values leave out spin–orbit coupling.", "The remaining notes are on the crystal's structure and ground state.", "A real form can lie above another if it is made at high pressure or temperature. DFT can also misrank two forms, as r²SCAN puts rutile above anatase, and hcp Co above bcc.", "Few compounds of Pa have been made, so a missing competing phase is likelier than usual.", "DFT can miss strong correlation in the 5f bands of protactinium, so the real states at the Fermi level may be quite different."], "caution": "The crystal's structure or ground state is in some doubt; see the notes after the results.", "values": {"mean_surface_energy_J_per_m2": 2.59, "work_function_eV": [3.31, 6.14], "mean_tensile_surface_stress_averaged_over_directions_N_per_m": -1.9, "outer_atoms_move_out_from_slab_middle_A": [{"Pa": -0.28}, {"C": -0.33}]}, "structure": {"cell": {"a": 3.623, "c": 6.096}, "sites": [["Pa", "2a", 0, 0, 0], ["C", "4e", 0, 0, 0.3884]], "relaxed_in": "r²SCAN", "starting_structure": "a calculated one from the Materials Project", "slab": {"atoms": 15, "thickness_A": 15.6, "surface_cell": {"a": 3.62, "b": 3.98, "gamma": 117.1}}}, "ground_state": {"method": "r²SCAN", "program": "dft", "energy_above_hull_meV_per_atom": 17, "magnetic_order": "none"}, "notes_on_the_results": {"notes": ["Another cut of this face gives 2.32 J/m².", "The remaining notes are on the crystal's structure and ground state.", "The crystal lies 17 meV per atom above another structure of this formula, one built by analogy with a form of ThC₂, in space group C2/c."]}, "run_times": {"this_property": ["The learned potential PET-OMat, first guess at the structure, which DFT may not use (3 atoms): 8 s on 4 vCPUs (AMD EPYC).", "The learned potential PET-OMat, screening and relaxations of candidate slabs, 3 runs (at most 112 atoms): from 28 s (1 face) to 3.7 min (13 faces) on 16 vCPUs (AMD EPYC), summing to 4.7 min.", "r²SCAN relaxation in a fixed cell, 4 runs (cell with vacuum): from 13 s (18 atoms, 100 k-points, 5 steps) to 1.8 min (30 atoms, 60 k-points, 14 steps) on 16 vCPUs, summing to 2.6 min.", "r²SCAN single point, 4 runs: from 9 s (18 atoms, 196 k-points, cell with vacuum) to 48 s (30 atoms, 126 k-points, cell with vacuum) on 16 vCPUs (AMD EPYC), summing to 89 s.", "r²SCAN single point, 4 runs: from 35 s (3 atoms, 5,096 k-points) to 84 s (3 atoms, 4,725 k-points) on 4 vCPUs (Intel Xeon), summing to 3.4 min.", "Together these used 2.6 vCPU-hours.", "These runs were for 4 cuts of its faces together."]}}